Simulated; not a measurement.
{"formula": "ThCN", "space_group": "C2/m", "property": "band gap under pressure", "method": {"name": "r²SCAN, from cells of slightly less and more volume with the shape and atoms relaxed, at 0 K", "program": "dft", "known_error": "In our tests of r²SCAN on nine mostly stiff crystals without moments, the gap's dE/d ln V was on average 1.0 eV from the measured one and its dE/dP 7 meV per GPa, though a soft crystal's error per GPa can be many times that."}, "notes": ["The slopes leave out spin–orbit coupling, which can change them.", "The remaining notes are on the crystal's structure and ground state.", "The gap in r²SCAN is typically 20 to 30% too narrow, by our tests."], "caution": "Some of these results are doubtful; see the notes after them.", "values": {"gap_slope_with_pressure_meV_per_GPa": null, "gap_slope_with_log_volume_eV": null, "least_direct_gap_slope_with_log_volume_eV": 12.4, "hydrostatic_bulk_modulus_GPa": 94.2}, "structure": {"cell": {"a": 7.004, "b": 3.966, "c": 7.352, "beta": 94.67}, "sites": [["Th", "4i", 0.1811, 0, 0.1997], ["C", "4i", 0.4647, 0, 0.5756], ["N", "4i", 0.1543, 0, 0.8774]], "relaxed_in": "r²SCAN", "starting_structure": "a calculated one from the Materials Project"}, "ground_state": {"method": "r²SCAN", "program": "dft", "energy_above_hull_meV_per_atom": 30, "band_gap_eV": 1.64, "band_gap_with_spin_orbit_eV": 1.56, "magnetic_order": "none"}, "notes_on_the_results": {"notes": ["With 2% less and more volume (steps of 0.02 in ln V), and the shape and atoms relaxed, the pressure changes by +2.02 and −1.75 GPa, which is a bulk modulus of 94.2 GPa. Each 1% of volume changes a by 0.01%, b by 0.35% and c by 0.58%, and the angles too.", "The r²SCAN gap changes by −294 meV when squeezed and by +261 meV when stretched. Those make no single slope, as the bottom of the conduction bands moves to another k-point when stretched. The squeezed side alone gives a dE/d ln V of 14.71 eV and the stretched side 13.06, and neither counts as a result.", "The least direct gap changes by −249 meV when squeezed and by +247 meV when stretched, so its dE/d ln V is 12.42 eV and its dE/dP is −131.8 meV per GPa."]}, "run_times": {"this_property": ["r²SCAN relaxation in a fixed cell, 9 runs (6 atoms, 384 k-points): from 11 s (3 steps) to 15 s (5 steps) on 16 vCPUs (AMD EPYC), summing to 1.9 min.", "r²SCAN single point with band energies, 3 runs (6 atoms, 96 k-points): from 9 s (bands at 75 k-points) to 9 s (bands at 65 k-points) on 4 vCPUs (AMD EPYC), summing to 27 s.", "Together these used 32 vCPU-minutes."]}}